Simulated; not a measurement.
{"formula": "Mg8ZnGa2", "space_group": "Immm", "property": "optical response and colour of a metal", "method": {"name": "r²SCAN", "program": "dft", "known_error": "In our tests on 21 metals, its reflectance near 633 nm missed the measured one by 4 percentage points in the median, but by 19 to 28 in copper, TiN and AuAl₂, and in an earlier test by 38 in VN."}, "notes": ["The spectrum is that of independent particles, without local fields or spin–orbit coupling. The free electrons' damping isn't calculated, but taken as 0.1 eV. The transitions between bands are smeared by 0.1 eV, and their lifetimes, which would smooth peaks and dips, are left out.", "A reflectance is a flat surface's at normal incidence, and the colour is that of its mirror reflection in daylight. They and ε are means over polarisations. The film is free-standing and has that mean ε, and the sunlight is AM1.5G. The sphere is far smaller than the wavelength, and a value for a range is a mean over photon energy.", "The lowest plasmon is taken as the first energy at which ε₁ rises through zero with an ε₂ under 2, or under 5 if that zero is sharp. The strongest peak of energy loss can lie far higher. Over 8 eV ε₁ often grazes zero, so the plasmon can be many eV wide, and another zero could have counted. Its energy hasn't been tested against measurement."], "values": {"unscreened_plasma_energy_of_free_electrons_eV": 5.35, "least_unscreened_plasma_energy_over_polarisations_eV": 5.24, "polarisation_of_plasmon_and_onset": "none, as they are those of the mean ε", "lowest_plasmon_eV": 11.92, "interband_onset_eV": null, "reflectance_percent": {"450 nm": 81, "550 nm": 78, "633 nm": 76, "650 nm": 76}, "permittivity_at_633_nm": {"ε1": -26, "ε2": 40}, "interband_ε2": {"0.5 eV": 67, "0.75 eV": 46, "1 eV": 44, "1.25 eV": 42, "1.5 eV": 59, "2 eV": 37, "3 eV": 9.1, "5 eV": 1.3}, "plasmonic_quality_−ε1/ε2_at_633_nm": 0.66, "colour_CIELAB": {"L*": 91, "a*": 0, "b*": -2, "C*": 2}, "sunlight_absorbed_by_an_opaque_piece_percent": 25, "daylight_through_a_10_nm_film_percent": 10, "width_of_hyperbolic_range_eV": 0.0, "absorption_of_a_small_sphere_in_water_um2_per_um3": {"400 to 700 nm": 6.4, "700 to 1350 nm": 2.8}, "mean_interband_ε2_from_800_to_2500_nm": 48}, "structure": {"cell": {"a": 4.632, "b": 6.934, "c": 13.79}, "sites": [["Mg", "4g", 0, 0.2769, 0], ["Mg", "4i", 0, 0, 0.1659], ["Mg", "8l", 0, 0.2302, 0.3491], ["Zn", "2b", 0, 0.5, 0.5], ["Ga", "4j", 0.5, 0, 0.319]], "relaxed_in": "r²SCAN", "starting_structure": "a calculated one from the Alexandria database"}, "ground_state": {"method": "r²SCAN", "program": "dft", "energy_above_hull_meV_per_atom": 46, "magnetic_order": "none"}, "notes_on_the_results": {"notes": ["The free electrons' plasma energy is 5.35 eV (5.5 along a, 5.4 along b and 5.2 along c). The mean ε₁ first rises through zero at 1.22 eV, but with an ε₂ of 43 that is too damped to count as a plasmon. The lowest zero that is sharp, or has little loss, is the plasmon at 11.92 eV.", "Up to 8 eV, the mean ε₂ of the transitions between bands has a local peak of 62 at 1.6 eV. It is already over 1 at 0.3 eV, the lowest energy that is looked at, so no onset is given. A clear window, in which it stays under 1 just above the plasmon, is looked for only where the plasmon lies under 5 eV.", "At 633 nm, depending on the polarisation, it reflects 76% along a, 79% along b and 74% along c, a contrast of 5 points.", "Between 0.5 and 5 eV, a small sphere of it in water absorbs with its most prominent peak at 1.20 eV, where its cross-section for each volume is 3.3 μm² per μm³ and ε is 2.2 + 26i for the polarisation that absorbs most. By 5 eV that cross-section has risen further, to 108. The sphere's plasmon needs ε₁ near −3.5 and a small ε₂.", "From 1.16 eV to 1.61 eV, ε₁ is negative for one polarisation and positive for another. But to count as hyperbolic it has to be larger in size than ε₂ in both, and no such range is 0.05 eV wide. Within that stretch it comes nearest at 1.53 eV, where ε is 20 + 65i along a, −17 + 59i along b and −8.1 + 58i along c.", "The remaining notes are on the crystal's structure and ground state.", "Another structure of this formula, one from Alexandria in space group C2/m, lies 12 meV per atom below the crystal."]}, "run_times": {"this_property": ["r²SCAN single point with independent-particle optics (11 atoms, 320 k-points, 160-point k-mesh for the optics, 125 bands, k·p interpolation between the k-points): 1.8 min on 4 vCPUs (Intel Xeon)."]}}